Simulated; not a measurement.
{"title": "Diffusion of Ru through Nb₂N, by Nb vacancies", "series": ["Guests in Nb₂N, on the Nb site", "Ru in conducting nitrides, on a metal's site"], "method": "Plane-wave PAW DFT in our DFT code, in a neutral periodic cell of the ideal crystal, of fixed size, at 0 K, with no zero-point energy or spin–orbit coupling. The learned potential PET-OMat-S 1.0 proposed starting structures, and gives none of the values. r²SCAN relaxed them with quicker settings: a 2×2×2 k-mesh, a smearing of 0.2 eV, coarser grids, larger cores for a host's late metals, and plane waves that fade out around 390 eV. r²SCAN's energies are single points at those structures, on a 6×6×6 mesh (interpolated from a coarser one) with that cutoff at 510 eV and a search for lower electronic and magnetic states, and are extrapolated from a smearing of 0.1 eV to none. PBEsol, RPBE and optB86b-vdW gave single points on the coarse mesh, with spin only where r²SCAN has moments and with those structures stretched to each one's own lattice, and take r²SCAN's correction for the mesh. HSE06 did likewise at r²SCAN's lattice, for r²SCAN's lowest form and highest saddle alone, though a hybrid on so coarse a mesh is unreliable in a conductor.", "search": "The potential found 25 forms and tried 95 paths between them. r²SCAN then made 18 relaxations, screened the saddles that could matter by single points, and made 14 climbing-image elastic bands, from bent starts. No saddle's vibrations were calculated. The search allows one vacancy, within 5.5 Å of the guest, and at most one host atom on a wrong site, so it leaves out clusters of vacancies. This is diffusion through the perfect lattice, while in a real film grain boundaries are often much faster.", "definitions": "The migration barrier is the highest saddle of the lowest path found on which the guest can travel without end, over the defect's lowest form. The pair has to travel as a whole, so the vacancy must also get round the guest, or leave it and come back. A binding energy is positive where the two attract. The activation energies are the highest saddle over the lone guest on its site, with and without the cost of making the vacancy, and hold at low temperature while few guests are paired. But where a vacancy costs less than the binding energy, most guests on these sites are paired in equilibrium, so the one with equilibrium vacancies counts from the pair, and equals the migration barrier. Clusters aren't allowed for. A guest that prefers another sort of site has to pay that difference too. A removed host atom goes to a reservoir at either of two limits. Each is where the host meets that pure element (body-centred cubic Nb; N₂ gas) or, if that comes first, where the other element's vacancies cost nothing. Each method has its own limits, which are named as in r²SCAN. These are outer bounds, which ignore antisites, the host's other compounds and any that the guest would form. A relaxation volume is by how much the defect would swell the crystal at a fixed shape (which the bulk modulus also assumes), and directions are on the conventional cell's three axes.", "known_errors": "Against measurements, the main method's activation energies with equilibrium vacancies, taken at a pure element's chemical potential or midway between the two and not at these records' narrower limits, were 51% off on average (2.25 eV, and at worst 101% too high, for Mo in MoSi₂) for 10 cases in TiC, ZrC, NbC, NiAl, MoSi₂, TiSi₂, CoSi₂ and TiN, and 9 were too high. That misses our mark for the values. The other functionals erred alike. The cell's size and the search's limits explain a part. The rest, which wasn't tested, is probably that real samples are off stoichiometry, and diffuse by clusters of defects or along boundaries. So diffusion in a real film may be many decades faster. The barrier wasn't checked apart from the other terms. In tests, a final mesh 1.6 times as dense moved 9 barriers by 0.01 eV on average (0.4% of their size, and 0.03 eV at most), and 21 vacancies' formation energies by 0.03 eV on average (1.4% of their size, and 0.13 eV at most). Cells of twice the size moved 14 barriers by 0.09 eV on average (3.0% of their size, and 0.39 eV at most), and 12 vacancies' formation energies by 0.07 eV on average (2.3% of their size, and 0.29 eV at most). VASP in our DFT code's place moved 7 barriers by 0.01 eV on average (0.3% of their size, and 0.02 eV at most), and 4 vacancies' formation energies by 0.01 eV on average (0.3% of their size, and 0.02 eV at most). The search can miss a lower path or form. Of 53 routes that a test searched again, twice as hard and with other potentials, 4 ended with a saddle or a resting form over 0.1 eV lower, and 2 with one that much higher, by up to 23% of the barrier. Binding energies are less sure in proportion. The denser mesh moved 7 of them by 0.03 eV on average (9% of their size, and 0.06 eV at most), and the larger cells moved 10 by 0.04 eV (10%, and 0.14 eV at most).", "doubts": ["Some of these results are doubtful; see the notes after them."], "host": {"name": "Nb₂N", "structure": "ε-Fe₂N type, a hexagonal metal with half its octahedral holes filled", "space_group": "P-31m (162)", "r²SCAN lattice constants, Å": [5.304, 5.304, 4.977], "r²SCAN bulk modulus, GPa": 270, "supercell": "108 sites, at least 11.72 Å from their images", "formation energy, eV per atom": {"r²SCAN": -1.05, "PBEsol": -1.07, "RPBE": -0.81, "optB86b-vdW": -1.05}, "r²SCAN mean Bader charges, e": {"Nb": 0.89, "N": -1.78}, "r²SCAN chemical potentials, in eV from the pure elements'": {"Nb-rich": {"Nb": 0.0, "N": -3.15}, "N-rich": {"Nb": -1.58, "N": 0.0}}}, "values": {"migration barrier, eV": {"r²SCAN": 2.9, "PBEsol": 3.2, "RPBE": 2.83, "optB86b-vdW": 2.99, "HSE06": 2.97}, "vacancy's formation energy, eV": {"against pure Nb": {"r²SCAN": 2.93, "PBEsol": 3.18, "RPBE": 2.66, "optB86b-vdW": 3.1}, "Nb-rich": {"r²SCAN": 2.93, "PBEsol": 3.18, "RPBE": 2.66, "optB86b-vdW": 3.1}, "N-rich": {"r²SCAN": 1.35, "PBEsol": 1.58, "RPBE": 1.44, "optB86b-vdW": 1.52}}, "activation energy with equilibrium vacancies, eV": {"Nb-rich": {"r²SCAN": 5.3, "PBEsol": 5.85, "RPBE": 4.97, "optB86b-vdW": 5.57}, "N-rich": {"r²SCAN": 3.72, "PBEsol": 4.25, "RPBE": 3.75, "optB86b-vdW": 3.99}}, "binding energy of the lowest pair, eV": {"r²SCAN": 0.53, "PBEsol": 0.53, "RPBE": 0.52, "optB86b-vdW": 0.51}, "activation energy at a fixed concentration of vacancies, eV": {"r²SCAN": 2.37, "PBEsol": 2.67, "RPBE": 2.31, "optB86b-vdW": 2.47}, "r²SCAN binding energy of a pair 5.3 Å apart, partly with the quicker settings, eV": 0.05, "the path's highest hop that moves the guest": {"in which": "the guest moves 3.36 Å", "its top over the lowest pair, eV": {"r²SCAN": 2.85, "PBEsol": 3.2, "RPBE": 2.83, "optB86b-vdW": 2.99}}, "directions": "That barrier is for travel within the (0 0 1) plane or any equivalent. A vacancy that goes further than 5.5 Å from the guest wasn't tried, and might open more directions at that barrier.", "migration barrier in all three dimensions (an upper bound), eV": {"r²SCAN": 3.45, "PBEsol": 3.73, "RPBE": 3.32, "optB86b-vdW": 3.59}, "agreement": "r²SCAN, PBEsol, RPBE and optB86b-vdW put the migration barrier from 2.83 to 3.20 eV, a spread of 13% of r²SCAN's value."}, "rates": {"about": "Each is log₁₀ of a rate in s⁻¹, as ν exp(−E/kT) with that functional's energy. ν is 4.1 THz, the frequency in a sine-shaped well of the limiting hop's r²SCAN height, length and mass. That leaves out the entropy and the number of equivalent hops, which can add two or more decades, and an error of 0.1 eV is 0.75 decades at 400 °C.", "one pair's passages over the highest saddle": {"100 °C": {"r²SCAN": -26.5, "PBEsol": -30.6, "RPBE": -25.6, "optB86b-vdW": -27.7}, "400 °C": {"r²SCAN": -9.1, "PBEsol": -11.3, "RPBE": -8.6, "optB86b-vdW": -9.7}, "800 °C": {"r²SCAN": -1.0, "PBEsol": -2.4, "RPBE": -0.7, "optB86b-vdW": -1.4}}}, "the lowest form, in r²SCAN": {"form": "The guest is on a site of Nb, 0.17 Å from its centre. Empty site: Nb (3.2 Å from the guest).", "guest's nearest atoms' distances, Å": {"N": [2.08, 2.14, 2.14]}, "guest's Bader charge, e": -0.22, "guest's Bader volume, Å³": 18.9, "guest's moment, μB": 0.0, "relaxation volume, Å³": -7.2, "atoms around the guest (x y z from it, Å)": "N -0.79 1.37 1.35; N -0.82 -1.62 -1.14; N 1.81 -0.10 -1.14; Nb -2.54 1.40 0.10; Nb 0.05 2.90 0.10; Nb -1.69 -0.12 -2.41; Nb 0.95 1.40 -2.41; Nb 2.68 1.36 0.12; Nb -2.51 -1.64 0.12; Nb 0.95 -1.64 -2.37; Nb 0.98 1.35 2.58; Nb -1.66 -0.17 2.58; Nb 0.09 -3.14 0.14; Nb 2.67 -1.65 0.14"}, "the highest saddle, in r²SCAN": {"on a hop in which": "an atom of Nb moves 2.96 Å", "that atom's nearest atoms' distances, Å": {"N": [2.04, 2.39, 2.58], "Ru": [2.52]}, "guest's nearest atoms' distances, Å": {"N": [2.11, 2.12, 2.13], "Nb": [2.52]}, "guest's Bader charge, e": -0.33, "guest's Bader volume, Å³": 17.0, "guest's moment, μB": 0.0, "relaxation volume, Å³": -4.7, "atoms around the guest (x y z from it, Å)": "N 1.82 -0.11 -1.06; N -0.76 1.32 1.47; N -0.84 -1.64 -1.08; Nb -0.24 -0.84 2.37; Nb -2.53 1.34 0.29; Nb 0.06 2.88 0.18; Nb 0.95 1.42 -2.34; Nb -1.73 -0.13 -2.33; Nb 0.94 -1.65 -2.29; Nb 2.69 1.36 0.20; Nb -2.52 -1.67 0.19; Nb 2.67 -1.65 0.23; Nb 0.08 -3.14 0.22; Nb 0.99 1.51 2.65"}, "path": {"about": "Energies here are r²SCAN's with the quicker settings, over form A, which is the lowest with the final ones. These hops can be repeated without end, and each round advances the guest by 2.65 Å along [1 0 0] on average.", "forms": {"A": {"energy, eV": 0.0, "form": "The guest is on a site of Nb, 0.17 Å from its centre. Empty site: Nb (3.2 Å from the guest)."}, "B": {"energy, eV": 0.5, "form": "The guest is on a site of Nb, 0.15 Å from its centre. Empty site: Nb (3.0 Å from the guest)."}}, "hops": [{"from": "A", "to": "A", "in which": "the guest moves 3.36 Å", "top, eV": 3.0}, {"from": "A", "to": "B", "in which": "an atom of Nb moves 2.96 Å", "top, eV": 2.86}, {"from": "B", "to": "B", "in which": "the guest moves 2.99 Å", "top, eV": 1.81}, {"from": "B", "to": "A", "in which": "an atom of Nb moves 2.96 Å", "top, eV": 2.86}]}, "notes_on_the_results": {"doubts": ["The final run for another saddle fell 0.20 eV into another electronic or magnetic state, and the atoms weren't relaxed again."]}, "run_times": ["r²SCAN relaxation of the perfect supercell, in our DFT code (108 atoms): 61 s on 16 vCPUs (AMD EPYC).", "r²SCAN single points at the full cutoff, on the fine mesh with a search for lower electronic states, and on the coarse mesh, in our DFT code, 14 runs (107 to 108 atoms): 606 to 1,767 s each on 16 vCPUs (AMD EPYC, Intel Xeon).", "single points in PBEsol, RPBE, optB86b-vdW, in our DFT code, 4 runs (107 to 108 atoms): 134 to 4,694 s each on 8 vCPUs (AMD EPYC, Intel Xeon).", "relaxations of a reference crystal or molecule in each functional, in our DFT code, 8 runs (1 to 9 atoms): 7 to 87 s each on 8 vCPUs (AMD EPYC).", "a search for forms and paths with the learned potential PET-OMat-S 1.0, which only proposes structures (107 atoms): 517 s on 8 vCPUs (Intel Xeon).", "a stretch of the search for the lowest path, which is many r²SCAN relaxations and elastic bands, in our DFT code, 3 runs (107 atoms): 3 to 3,050 s each on 16 vCPUs (AMD EPYC, Intel Xeon).", "single points in HSE06, in our DFT code (107 atoms): 48 s on one H200.", "a search for single sites' forms with the learned potential PET-OMat-S 1.0, which only proposes structures, 2 runs (107 to 108 atoms): 72 to 229 s each on 4 vCPUs (AMD EPYC, Intel Xeon).", "r²SCAN relaxations of one site, in our DFT code, 2 runs (107 to 108 atoms): 236 to 442 s each on 8 vCPUs (AMD EPYC)."]}